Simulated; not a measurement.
{"series": "A free film of a compound in the phase tetragonal (P4₂/nmc) with (101) faces, 8 layers of cations thick, at its crystal's own lattice, with 4 × (O replaced by 2 F) on each face of the cell", "what_changes": "the compound", "about": "These values are gathered from the members' own records, and the series may have further members that aren't given here. A pair of members is compared in the methods that have both. The methods disagree on it if two put it in opposite orders, each by more than any stated margin, and it's otherwise too close to tell if one is within that margin. Signs are counted likewise. A percentage is null where the mean size is within the margin. Agreement between methods doesn't show that they're right.", "quantities": [{"quantity": "the mean surface energy of its two faces, against free HF and H2O at 0 K, in J/m²", "methods_and_checks": ["Single points, in VASP unless another code is named, on r²SCAN+rVV10 structures that the learned potential PET-MAD searched, at 0 K with static nuclei. One-shot HSE06 is HSE06's energy and levels on r²SCAN+rVV10's orbitals, without self-consistency. It hasn't been checked against measurements. A search with twice the effort, from another seed, found a lower form, by over 0.02 J/m², in 3 of 34 films with an ending or moved ions that keep their phase. The largest gain was 0.09 J/m², or 8% of their mean surface energy. The records give the forms so found, but a film with no such start may have missed as much."], "members": [{"member": "HfO2", "note": "A film that we count as having left this phase is 0.23 J/m² lower in r²SCAN+rVV10. Any faces with which it leaves its phase are passed over, so its faces needn't be those that it has at other thicknesses. It was cut through a plane of cations, which left at least one face grooved or stepped, with its outer plane only partly filled. Its layers here are equal groups of cations in order of their heights as cut, and one may span two planes. It lies on another cut of the crystal than the one that breaks the fewest bonds, on which it ended higher or left its phase. Like films may lie on either cut, and a difference between them can be mainly due to that. The bare film that its change counts from lies on another cut of the crystal, so that change includes rearranging the film from one cut to the other.", "r²SCAN+rVV10": -1.035, "r²SCAN": -1.234, "PBEsol": -1.0, "LDA": -1.111, "one-shot HSE06": -1.118}, {"member": "ZrO2", "note": "It was cut through a plane of cations, which left at least one face grooved or stepped, with its outer plane only partly filled. Its layers here are equal groups of cations in order of their heights as cut, and one may span two planes. It lies on another cut of the crystal than the one that breaks the fewest bonds, on which it ended higher or left its phase. Like films may lie on either cut, and a difference between them can be mainly due to that. The bare film that its change counts from lies on another cut of the crystal, so that change includes rearranging the film from one cut to the other.", "r²SCAN+rVV10": -1.143, "r²SCAN": -1.333, "PBEsol": -1.107, "LDA": -1.178, "one-shot HSE06": -1.24}, {"member": "Hf0.5Zr0.5O2", "note": "A film that we count as having left this phase is 0.16 J/m² lower in r²SCAN+rVV10. Any faces with which it leaves its phase are passed over, so its faces needn't be those that it has at other thicknesses. It was cut through a plane of cations, which left at least one face grooved or stepped, with its outer plane only partly filled. Its layers here are equal groups of cations in order of their heights as cut, and one may span two planes. It lies on another cut of the crystal than the one that breaks the fewest bonds, on which it ended higher or left its phase. Like films may lie on either cut, and a difference between them can be mainly due to that. The bare film that its change counts from lies on another cut of the crystal, so that change includes rearranging the film from one cut to the other.", "r²SCAN+rVV10": -1.046, "r²SCAN": -1.239, "PBEsol": -1.014, "LDA": -1.117, "one-shot HSE06": -1.136}], "agreement": {"margin": 0.02, "all methods": {"on_each_member's_sign": {"agree": 3, "disagree": 0}, "on_each_pair's_order": {"agree": 2, "disagree": 0, "too_close_to_tell": 1}}, "r²SCAN against r²SCAN+rVV10": {"on_each_member's_sign": {"agree": 3, "disagree": 0}, "on_each_pair's_order": {"agree": 2, "disagree": 0, "too_close_to_tell": 1}, "mean_difference": -0.194, "mean_absolute_difference_as_percent_of_the_mean_size": 18.1, "mean_absolute_difference_in_changes_between_members_as_percent_of_their_mean_size": 8.3}, "PBEsol against r²SCAN+rVV10": {"on_each_member's_sign": {"agree": 3, "disagree": 0}, "on_each_pair's_order": {"agree": 2, "disagree": 0, "too_close_to_tell": 1}, "mean_difference": 0.0343, "mean_absolute_difference_as_percent_of_the_mean_size": 3.2, "mean_absolute_difference_in_changes_between_members_as_percent_of_their_mean_size": 3.7}, "LDA against r²SCAN+rVV10": {"on_each_member's_sign": {"agree": 3, "disagree": 0}, "on_each_pair's_order": {"agree": 2, "disagree": 0, "too_close_to_tell": 1}, "mean_difference": -0.0607, "mean_absolute_difference_as_percent_of_the_mean_size": 5.6, "mean_absolute_difference_in_changes_between_members_as_percent_of_their_mean_size": 38.0}, "one-shot HSE06 against r²SCAN+rVV10": {"on_each_member's_sign": {"agree": 3, "disagree": 0}, "on_each_pair's_order": {"agree": 2, "disagree": 0, "too_close_to_tell": 1}, "mean_difference": -0.09, "mean_absolute_difference_as_percent_of_the_mean_size": 8.4, "mean_absolute_difference_in_changes_between_members_as_percent_of_their_mean_size": 13.0}}}, {"quantity": "the film's energy over the compound's usual crystal, against free HF and H2O at 0 K, in meV per cation", "methods_and_checks": ["Single points, in VASP unless another code is named, on r²SCAN+rVV10 structures that the learned potential PET-MAD searched, at 0 K with static nuclei. One-shot HSE06 is HSE06's energy and levels on r²SCAN+rVV10's orbitals, without self-consistency. It hasn't been checked against measurements. A search with twice the effort, from another seed, found a lower form, by over 0.02 J/m², in 3 of 34 films with an ending or moved ions that keep their phase. The largest gain was 0.09 J/m², or 8% of their mean surface energy. The records give the forms so found, but a film with no such start may have missed as much."], "members": [{"member": "HfO2", "note": "A film that we count as having left this phase is 0.23 J/m² lower in r²SCAN+rVV10. Any faces with which it leaves its phase are passed over, so its faces needn't be those that it has at other thicknesses. It was cut through a plane of cations, which left at least one face grooved or stepped, with its outer plane only partly filled. Its layers here are equal groups of cations in order of their heights as cut, and one may span two planes. It lies on another cut of the crystal than the one that breaks the fewest bonds, on which it ended higher or left its phase. Like films may lie on either cut, and a difference between them can be mainly due to that. The bare film that its change counts from lies on another cut of the crystal, so that change includes rearranging the film from one cut to the other.", "r²SCAN+rVV10": -52.8, "r²SCAN": -67.7, "PBEsol": -39.5, "LDA": -79.2, "one-shot HSE06": -39.5}, {"member": "ZrO2", "note": "It was cut through a plane of cations, which left at least one face grooved or stepped, with its outer plane only partly filled. Its layers here are equal groups of cations in order of their heights as cut, and one may span two planes. It lies on another cut of the crystal than the one that breaks the fewest bonds, on which it ended higher or left its phase. Like films may lie on either cut, and a difference between them can be mainly due to that. The bare film that its change counts from lies on another cut of the crystal, so that change includes rearranging the film from one cut to the other.", "r²SCAN+rVV10": -141.9, "r²SCAN": -156.7, "PBEsol": -117.8, "LDA": -154.2, "one-shot HSE06": -123.3}, {"member": "Hf0.5Zr0.5O2", "note": "A film that we count as having left this phase is 0.16 J/m² lower in r²SCAN+rVV10. Any faces with which it leaves its phase are passed over, so its faces needn't be those that it has at other thicknesses. It was cut through a plane of cations, which left at least one face grooved or stepped, with its outer plane only partly filled. Its layers here are equal groups of cations in order of their heights as cut, and one may span two planes. It lies on another cut of the crystal than the one that breaks the fewest bonds, on which it ended higher or left its phase. Like films may lie on either cut, and a difference between them can be mainly due to that. The bare film that its change counts from lies on another cut of the crystal, so that change includes rearranging the film from one cut to the other.", "r²SCAN+rVV10": -89.1, "r²SCAN": -103.7, "PBEsol": -71.7, "LDA": -111.8, "one-shot HSE06": -73.9}], "agreement": {"margin": 3.0, "all methods": {"on_each_member's_sign": {"agree": 3, "disagree": 0}, "on_each_pair's_order": {"agree": 3, "disagree": 0}}, "r²SCAN against r²SCAN+rVV10": {"on_each_member's_sign": {"agree": 3, "disagree": 0}, "on_each_pair's_order": {"agree": 3, "disagree": 0}, "mean_difference": -14.8, "mean_absolute_difference_as_percent_of_the_mean_size": 15.6, "mean_absolute_difference_in_changes_between_members_as_percent_of_their_mean_size": 0.3}, "PBEsol against r²SCAN+rVV10": {"on_each_member's_sign": {"agree": 3, "disagree": 0}, "on_each_pair's_order": {"agree": 3, "disagree": 0}, "mean_difference": 18.3, "mean_absolute_difference_as_percent_of_the_mean_size": 19.3, "mean_absolute_difference_in_changes_between_members_as_percent_of_their_mean_size": 12.1}, "LDA against r²SCAN+rVV10": {"on_each_member's_sign": {"agree": 3, "disagree": 0}, "on_each_pair's_order": {"agree": 3, "disagree": 0}, "mean_difference": -20.5, "mean_absolute_difference_as_percent_of_the_mean_size": 21.6, "mean_absolute_difference_in_changes_between_members_as_percent_of_their_mean_size": 15.8}, "one-shot HSE06 against r²SCAN+rVV10": {"on_each_member's_sign": {"agree": 3, "disagree": 0}, "on_each_pair's_order": {"agree": 3, "disagree": 0}, "mean_difference": 15.7, "mean_absolute_difference_as_percent_of_the_mean_size": 16.6, "mean_absolute_difference_in_changes_between_members_as_percent_of_their_mean_size": 5.9}}}, {"quantity": "the film's gap, in eV", "methods_and_checks": ["Single points, in VASP unless another code is named, on r²SCAN+rVV10 structures that the learned potential PET-MAD searched, at 0 K with static nuclei. One-shot HSE06 is HSE06's energy and levels on r²SCAN+rVV10's orbitals, without self-consistency. The crystals' ionisation energies in HSE06, one-shot or self-consistent, against 9 from photoemission on oxides and GaN: 7% off on average (our mark is 10%), and 3 are too large in size; the changes between them are 71% off (mark 50%), and 24 of 27 go the right way. This missed our marks. A search with twice the effort, from another seed, found a lower form, by over 0.02 J/m², in 3 of 34 films with an ending or moved ions that keep their phase. The largest gain was 0.09 J/m², or 8% of their mean surface energy. The records give the forms so found, but a film with no such start may have missed as much. One-shot gaps are wider than self-consistent ones by 10% in TiO2, 32% in CeO2, and within 5% of them in our other compounds that had both."], "members": [{"member": "HfO2", "note": "A film that we count as having left this phase is 0.23 J/m² lower in r²SCAN+rVV10. Any faces with which it leaves its phase are passed over, so its faces needn't be those that it has at other thicknesses. It was cut through a plane of cations, which left at least one face grooved or stepped, with its outer plane only partly filled. Its layers here are equal groups of cations in order of their heights as cut, and one may span two planes. It lies on another cut of the crystal than the one that breaks the fewest bonds, on which it ended higher or left its phase. Like films may lie on either cut, and a difference between them can be mainly due to that. The bare film that its change counts from lies on another cut of the crystal, so that change includes rearranging the film from one cut to the other.", "r²SCAN+rVV10": 5.23, "one-shot HSE06": 6.42}, {"member": "ZrO2", "note": "It was cut through a plane of cations, which left at least one face grooved or stepped, with its outer plane only partly filled. Its layers here are equal groups of cations in order of their heights as cut, and one may span two planes. It lies on another cut of the crystal than the one that breaks the fewest bonds, on which it ended higher or left its phase. Like films may lie on either cut, and a difference between them can be mainly due to that. The bare film that its change counts from lies on another cut of the crystal, so that change includes rearranging the film from one cut to the other.", "r²SCAN+rVV10": 4.68, "one-shot HSE06": 5.9}, {"member": "Hf0.5Zr0.5O2", "note": "A film that we count as having left this phase is 0.16 J/m² lower in r²SCAN+rVV10. Any faces with which it leaves its phase are passed over, so its faces needn't be those that it has at other thicknesses. It was cut through a plane of cations, which left at least one face grooved or stepped, with its outer plane only partly filled. Its layers here are equal groups of cations in order of their heights as cut, and one may span two planes. It lies on another cut of the crystal than the one that breaks the fewest bonds, on which it ended higher or left its phase. Like films may lie on either cut, and a difference between them can be mainly due to that. The bare film that its change counts from lies on another cut of the crystal, so that change includes rearranging the film from one cut to the other.", "r²SCAN+rVV10": 4.91, "one-shot HSE06": 6.13}], "agreement": {"margin": 0.05, "one-shot HSE06 against r²SCAN+rVV10": {"on_each_member's_sign": {"agree": 3, "disagree": 0}, "on_each_pair's_order": {"agree": 3, "disagree": 0}, "mean_difference": 1.21, "mean_absolute_difference_as_percent_of_the_mean_size": 24.5, "mean_absolute_difference_in_changes_between_members_as_percent_of_their_mean_size": 5.5}}}, {"quantity": "the crystal's ionisation energy through the film's faces, as their mean, in eV", "methods_and_checks": ["Single points, in VASP unless another code is named, on r²SCAN+rVV10 structures that the learned potential PET-MAD searched, at 0 K with static nuclei. One-shot HSE06 is HSE06's energy and levels on r²SCAN+rVV10's orbitals, without self-consistency. The crystals' ionisation energies in HSE06, one-shot or self-consistent, against 9 from photoemission on oxides and GaN: 7% off on average (our mark is 10%), and 3 are too large in size; the changes between them are 71% off (mark 50%), and 24 of 27 go the right way. This missed our marks. A search with twice the effort, from another seed, found a lower form, by over 0.02 J/m², in 3 of 34 films with an ending or moved ions that keep their phase. The largest gain was 0.09 J/m², or 8% of their mean surface energy. The records give the forms so found, but a film with no such start may have missed as much. One-shot gaps are wider than self-consistent ones by 10% in TiO2, 32% in CeO2, and within 5% of them in our other compounds that had both."], "members": [{"member": "HfO2", "note": "A film that we count as having left this phase is 0.23 J/m² lower in r²SCAN+rVV10. Any faces with which it leaves its phase are passed over, so its faces needn't be those that it has at other thicknesses. It was cut through a plane of cations, which left at least one face grooved or stepped, with its outer plane only partly filled. Its layers here are equal groups of cations in order of their heights as cut, and one may span two planes. It lies on another cut of the crystal than the one that breaks the fewest bonds, on which it ended higher or left its phase. Like films may lie on either cut, and a difference between them can be mainly due to that. The bare film that its change counts from lies on another cut of the crystal, so that change includes rearranging the film from one cut to the other.", "r²SCAN+rVV10": 9.09, "one-shot HSE06": 9.8}, {"member": "ZrO2", "note": "It was cut through a plane of cations, which left at least one face grooved or stepped, with its outer plane only partly filled. Its layers here are equal groups of cations in order of their heights as cut, and one may span two planes. It lies on another cut of the crystal than the one that breaks the fewest bonds, on which it ended higher or left its phase. Like films may lie on either cut, and a difference between them can be mainly due to that. The bare film that its change counts from lies on another cut of the crystal, so that change includes rearranging the film from one cut to the other.", "r²SCAN+rVV10": 8.95, "one-shot HSE06": 9.67}, {"member": "Hf0.5Zr0.5O2", "note": "A film that we count as having left this phase is 0.16 J/m² lower in r²SCAN+rVV10. Any faces with which it leaves its phase are passed over, so its faces needn't be those that it has at other thicknesses. It was cut through a plane of cations, which left at least one face grooved or stepped, with its outer plane only partly filled. Its layers here are equal groups of cations in order of their heights as cut, and one may span two planes. It lies on another cut of the crystal than the one that breaks the fewest bonds, on which it ended higher or left its phase. Like films may lie on either cut, and a difference between them can be mainly due to that. The bare film that its change counts from lies on another cut of the crystal, so that change includes rearranging the film from one cut to the other.", "r²SCAN+rVV10": 9.07, "one-shot HSE06": 9.77}], "agreement": {"margin": 0.05, "one-shot HSE06 against r²SCAN+rVV10": {"on_each_member's_sign": {"agree": 3, "disagree": 0}, "on_each_pair's_order": {"agree": 2, "disagree": 0, "too_close_to_tell": 1}, "mean_difference": 0.71, "mean_absolute_difference_as_percent_of_the_mean_size": 7.9, "mean_absolute_difference_in_changes_between_members_as_percent_of_their_mean_size": 14.3}}}, {"quantity": "the energy of the change from the bare film, against free HF and H2O at 0 K, in eV for each (O replaced by 2 F)", "methods_and_checks": ["Single points, in VASP unless another code is named, on r²SCAN+rVV10 structures that the learned potential PET-MAD searched, at 0 K with static nuclei. One-shot HSE06 is HSE06's energy and levels on r²SCAN+rVV10's orbitals, without self-consistency. It hasn't been checked against measurements. A search with twice the effort, from another seed, found a lower form, by over 0.02 J/m², in 3 of 34 films with an ending or moved ions that keep their phase. The largest gain was 0.09 J/m², or 8% of their mean surface energy. The records give the forms so found, but a film with no such start may have missed as much."], "members": [{"member": "HfO2", "note": "A film that we count as having left this phase is 0.23 J/m² lower in r²SCAN+rVV10. Any faces with which it leaves its phase are passed over, so its faces needn't be those that it has at other thicknesses. It was cut through a plane of cations, which left at least one face grooved or stepped, with its outer plane only partly filled. Its layers here are equal groups of cations in order of their heights as cut, and one may span two planes. It lies on another cut of the crystal than the one that breaks the fewest bonds, on which it ended higher or left its phase. Like films may lie on either cut, and a difference between them can be mainly due to that. The bare film that its change counts from lies on another cut of the crystal, so that change includes rearranging the film from one cut to the other.", "r²SCAN+rVV10": -1.809, "r²SCAN": -1.78, "PBEsol": -1.563, "LDA": -1.802, "one-shot HSE06": -1.618}, {"member": "ZrO2", "note": "It was cut through a plane of cations, which left at least one face grooved or stepped, with its outer plane only partly filled. Its layers here are equal groups of cations in order of their heights as cut, and one may span two planes. It lies on another cut of the crystal than the one that breaks the fewest bonds, on which it ended higher or left its phase. Like films may lie on either cut, and a difference between them can be mainly due to that. The bare film that its change counts from lies on another cut of the crystal, so that change includes rearranging the film from one cut to the other.", "r²SCAN+rVV10": -1.849, "r²SCAN": -1.825, "PBEsol": -1.631, "LDA": -1.837, "one-shot HSE06": -1.703}, {"member": "Hf0.5Zr0.5O2", "note": "A film that we count as having left this phase is 0.16 J/m² lower in r²SCAN+rVV10. Any faces with which it leaves its phase are passed over, so its faces needn't be those that it has at other thicknesses. It was cut through a plane of cations, which left at least one face grooved or stepped, with its outer plane only partly filled. Its layers here are equal groups of cations in order of their heights as cut, and one may span two planes. It lies on another cut of the crystal than the one that breaks the fewest bonds, on which it ended higher or left its phase. Like films may lie on either cut, and a difference between them can be mainly due to that. The bare film that its change counts from lies on another cut of the crystal, so that change includes rearranging the film from one cut to the other.", "r²SCAN+rVV10": -1.797, "r²SCAN": -1.77, "PBEsol": -1.569, "LDA": -1.799, "one-shot HSE06": -1.628}], "agreement": {"margin": 0.03, "all methods": {"on_each_member's_sign": {"agree": 3, "disagree": 0}, "on_each_pair's_order": {"agree": 2, "disagree": 0, "too_close_to_tell": 1}}, "r²SCAN against r²SCAN+rVV10": {"on_each_member's_sign": {"agree": 3, "disagree": 0}, "on_each_pair's_order": {"agree": 2, "disagree": 0, "too_close_to_tell": 1}, "mean_difference": 0.0267, "mean_absolute_difference_as_percent_of_the_mean_size": 1.5, "mean_absolute_difference_in_changes_between_members_as_percent_of_their_mean_size": 9.6}, "PBEsol against r²SCAN+rVV10": {"on_each_member's_sign": {"agree": 3, "disagree": 0}, "on_each_pair's_order": {"agree": 2, "disagree": 0, "too_close_to_tell": 1}, "mean_difference": 0.231, "mean_absolute_difference_as_percent_of_the_mean_size": 12.7, "mean_absolute_difference_in_changes_between_members_as_percent_of_their_mean_size": 53.8}, "LDA against r²SCAN+rVV10": {"on_each_member's_sign": {"agree": 3, "disagree": 0}, "on_each_pair's_order": {"agree": 2, "disagree": 0, "too_close_to_tell": 1}, "mean_difference": 0.00567, "mean_absolute_difference_as_percent_of_the_mean_size": 0.4, "mean_absolute_difference_in_changes_between_members_as_percent_of_their_mean_size": 26.9}, "one-shot HSE06 against r²SCAN+rVV10": {"on_each_member's_sign": {"agree": 3, "disagree": 0}, "on_each_pair's_order": {"agree": 2, "disagree": 0, "too_close_to_tell": 1}, "mean_difference": 0.169, "mean_absolute_difference_as_percent_of_the_mean_size": 9.3, "mean_absolute_difference_in_changes_between_members_as_percent_of_their_mean_size": 86.5}}}, {"quantity": "the mean surface stress, in N/m", "methods_and_checks": ["Single points, in VASP unless another code is named, on r²SCAN+rVV10 structures that the learned potential PET-MAD searched, at 0 K with static nuclei. One-shot HSE06 is HSE06's energy and levels on r²SCAN+rVV10's orbitals, without self-consistency. It hasn't been checked against measurements. A search with twice the effort, from another seed, found a lower form, by over 0.02 J/m², in 3 of 34 films with an ending or moved ions that keep their phase. The largest gain was 0.09 J/m², or 8% of their mean surface energy. The records give the forms so found, but a film with no such start may have missed as much."], "members": [{"member": "HfO2", "note": "A film that we count as having left this phase is 0.23 J/m² lower in r²SCAN+rVV10. Any faces with which it leaves its phase are passed over, so its faces needn't be those that it has at other thicknesses. It was cut through a plane of cations, which left at least one face grooved or stepped, with its outer plane only partly filled. Its layers here are equal groups of cations in order of their heights as cut, and one may span two planes. It lies on another cut of the crystal than the one that breaks the fewest bonds, on which it ended higher or left its phase. Like films may lie on either cut, and a difference between them can be mainly due to that. The bare film that its change counts from lies on another cut of the crystal, so that change includes rearranging the film from one cut to the other.", "r²SCAN+rVV10": -2.0}, {"member": "ZrO2", "note": "It was cut through a plane of cations, which left at least one face grooved or stepped, with its outer plane only partly filled. Its layers here are equal groups of cations in order of their heights as cut, and one may span two planes. It lies on another cut of the crystal than the one that breaks the fewest bonds, on which it ended higher or left its phase. Like films may lie on either cut, and a difference between them can be mainly due to that. The bare film that its change counts from lies on another cut of the crystal, so that change includes rearranging the film from one cut to the other.", "r²SCAN+rVV10": -0.94}, {"member": "Hf0.5Zr0.5O2", "note": "A film that we count as having left this phase is 0.16 J/m² lower in r²SCAN+rVV10. Any faces with which it leaves its phase are passed over, so its faces needn't be those that it has at other thicknesses. It was cut through a plane of cations, which left at least one face grooved or stepped, with its outer plane only partly filled. Its layers here are equal groups of cations in order of their heights as cut, and one may span two planes. It lies on another cut of the crystal than the one that breaks the fewest bonds, on which it ended higher or left its phase. Like films may lie on either cut, and a difference between them can be mainly due to that. The bare film that its change counts from lies on another cut of the crystal, so that change includes rearranging the film from one cut to the other.", "r²SCAN+rVV10": -1.97}]}]}